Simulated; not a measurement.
{"formula": "AlTaW2O8", "space_group": "P2/c", "property": "electric field gradients and quadrupole couplings", "method": {"name": "r²SCAN+U (U = 3 eV on W)", "program": "dft", "known_error": "In our tests on 74 crystals, none a known magnet or with a U, 83 quadrupole couplings lay typically 10% from the measured ones, but small ones can be far off, and in four salts with nearly degenerate d orbitals Fe's Mössbauer splittings were mostly 1.6 to 3 times too large."}, "notes": ["The gradients are for atoms at rest. Vzz is the tensor's principal value of largest size. A coupling is the size of eQVzz/h, for the isotope's tabulated quadrupole moment Q (Stone, IAEA, INDC(NDS)-0833, 2021). A site's number counts its element's sites in the structure's order.", "Spin–orbit coupling is left out, which can move the gradients at and beside Ta and W. In our tests it moved some heavy elements' by next to nothing, and Bi's in Bi₂Se₃ by over half.", "We haven't compared a gradient at W with measurement, so the known error doesn't cover it.", "The gradients are those of the magnetic state, whose order, uneven filling of the orbitals or slight distortion can give a site a gradient or an asymmetry that the structure's symmetry forbids. Where it makes a site's atoms differ, the largest is given. An NQR line leaves out the hyperfine field of that order, which would split it.", "The remaining notes are on the crystal's structure and ground state.", "The gap in r²SCAN+U may be too narrow, but a U on Mo or W can also open a gap in a crystal that is really a metal.", "The magnetic orders were compared without spin–orbit coupling, which is strong on W, and can change which is lowest.", "r²SCAN+U can choose the wrong magnetic order, or give one to a crystal that really has none."], "caution": "Some of these results are doubtful; see the notes after them.", "structure": {"cell": {"a": 5.075, "b": 5.56, "c": 10.633, "beta": 119.67}, "sites": [["Al", "2e", 0, 0.1653, 0.25], ["Ta", "2f", 0.5, 0.8631, 0.25], ["W", "4g", 0.2423, 0.3507, 0.9976], ["O", "4g", 0.0223, 0.3799, 0.1205], ["O", "4g", 0.0512, 0.1028, 0.6372], ["O", "4g", 0.4288, 0.133, 0.3581], ["O", "4g", 0.4809, 0.3679, 0.8815]], "relaxed_in": "r²SCAN+U (U = 3 eV on W)", "starting_structure": "a calculated one from the Alexandria database"}, "values": {"sites": {"Al": {"Vzz_1e21_V_per_m2": 0.75, "asymmetry": 0.31, "Vzz_axis": "along b", "isotope": "27Al", "quadrupole_coupling_size_MHz": 2.66, "highest_NQR_line_MHz": 0.783}, "Ta": {"Vzz_1e21_V_per_m2": -7.87, "asymmetry": 0.64, "isotope": "181Ta", "quadrupole_coupling_size_MHz": 603, "highest_NQR_line_MHz": 124}, "W": {"Vzz_1e21_V_per_m2": 17.6, "asymmetry": 0.78}, "O1": {"Vzz_1e21_V_per_m2": -5.1, "asymmetry": 0.42, "isotope": "17O", "quadrupole_coupling_size_MHz": 3.16, "highest_NQR_line_MHz": 0.917}, "O2": {"Vzz_1e21_V_per_m2": 3.77, "asymmetry": 0.64, "isotope": "17O", "quadrupole_coupling_size_MHz": 2.33, "highest_NQR_line_MHz": 0.655}, "O3": {"Vzz_1e21_V_per_m2": -4.02, "asymmetry": 0.83, "isotope": "17O", "quadrupole_coupling_size_MHz": 2.49, "highest_NQR_line_MHz": 0.677}, "O4": {"Vzz_1e21_V_per_m2": -4.17, "asymmetry": 0.06, "isotope": "17O", "quadrupole_coupling_size_MHz": 2.58, "highest_NQR_line_MHz": 0.775}}}, "ground_state": {"method": "r²SCAN+U", "program": "dft", "energy_above_hull_meV_per_atom": 53, "magnetic_order": "antiferromagnetic"}, "notes_on_the_results": {"notes": ["By Löwdin's projections, Al's p orbital along the axis of Vzz holds 0.43 electrons, and the two across it 0.44 each on average. These counts move charge from anions to cations, so they compare only between sites with like neighbours, and to about 0.03 electron. In our tests an imbalance of under 0.2 electron followed the gradient poorly.", "Where the asymmetry is near 1, Vzz's sign and axis say little.", "The remaining notes are on the crystal's structure and ground state.", "Learned potentials relaxed some other structures of this formula and put them higher, and DFT didn't calculate them, so one may still be lower.", "The electrons with a U may settle in several states, and this is the lowest that a search found in this cell.", "A U works against bonds between atoms of Mo or W, and favours moments in their place. In this crystal, atoms of Mo or W have moments, and their polyhedra share edges or faces. Not all such neighbours really bond. But if these do, their moments, their couplings and the gap may be false, and a form with shorter bonds may be more stable. An oxide may also seem much more stable than it is: of 36 with such moments, the U lowered the energy above the hull in 28, and by over 100 meV per atom in 11."]}, "run_times": {"this_property": ["r²SCAN+U single point with electric field gradients (24 atoms, 150 k-points, spin-polarised): 62 s on 16 vCPUs (AMD EPYC).", "r²SCAN+U single point (24 atoms, 150 k-points, spin-polarised): 76 s on 16 vCPUs (AMD EPYC).", "Together these used 37 vCPU-minutes."]}}